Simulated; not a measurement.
{"layers_of": "PhEt", "formula": "C8H10", "series": "Only the coverage changes.", "abbreviations": {"PhEt": "ethylbenzene, C8H10"}, "face": "Mo(111)", "about": "Part of a network of reactions for the thermal atomic layer deposition of Mo on itself. The slab was cut from the crystal at rev-vdW-DF2's lattice (a = 3.149 Å), and is 9.7 Å thick, with its lowest 50% of atoms held. In rev-vdW-DF2 its surface energy is 8% above that of the lowest face that was tried, (110). In rev-vdW-DF2's tests of this slab with Cl, CO and an adatom, a finer k-mesh than the energies' moved an energy of adsorption by up to 0.03 eV (1.5%), a wider cell (where the site was the same) by 0.010 eV (0.6%), and more held layers by 0.06 eV (3.7%), where the percentages are of those energies' mean size.", "method": "Plane-wave PAW DFT in our DFT code. rev-vdW-DF2 made the structures and vibrations, from starts that learned potentials proposed, and r²SCAN+rVV10, optB88-vdW and RPBE are single points on those structures. optB88-vdW is close kin to rev-vdW-DF2, so their agreement shows little. RPBE has no dispersion, so it binds large fragments too weakly, to the slab and to each other. A star marks what is adsorbed. Energies are electronic, with no zero-point energy unless they say so. PET-MAD ran with D3 dispersion. The slab is Mo108, with its lowest 54 atoms held, in a cell of 1.55 nm² by 30 Å, with a dipole correction. Its k-mesh is 2×2 shifted for structures and 2×2 shifted for energies, which are extrapolated from a Gaussian smearing of 0.2 eV. Each energy had a search for lower electronic states. rev-vdW-DF2's also tested for a magnet, and the other methods have spin only where it found one. Each layer is the lowest that was found with every copy whole and touching the slab, and with no atom of the slab over about 1.8 Å from its site. It has to repeat with the cell, so an order that doesn't fit is missed. Copies may not come within bonding distance, of about 1.25 single bonds, except by metal, Si or B atoms, or as bare P. Nothing here tests a layer against breaking up, or against a compound of the film. The cell holds only a few copies, and some counts can't pack evenly in it. So where the binding jumps, and by how much, depends on the cell as well as on the ligand. ", "known_errors": ["Against 9 binding energies of H, O and small molecules on Ru, Rh and Ir, derived from measurements, the mean absolute error was 0.33 eV (29% of the mean size) in rev-vdW-DF2, 0.49 (43%) in r²SCAN+rVV10, 0.33 (29%) in optB88-vdW and 0.29 (25%) in RPBE. In rev-vdW-DF2, all of them were too strong. RPBE's error is mostly that of NH₃ and two alkanes, which it binds too weakly or not at all. In rev-vdW-DF2, 7 differences between them of over 0.2 eV (0.61 on average) were 25% off, and 100% had the right sign. So rev-vdW-DF2 missed our pass mark (0.2 eV and 25%, with differences under 50% off and 85% right in sign). Trends between faces are barely tested. No measured case had a halogen, a precursor or a large ligand, or was on Mo or a compound.", "Against the 7 densest layers seen in vacuum on Ru and Rh, the mean absolute error was 0.10 of a layer (17% of the mean size) in rev-vdW-DF2, 0.14 (23%) in r²SCAN+rVV10, 0.10 (17%) in optB88-vdW and 0.08 (14%) in RPBE. Ours end where one more molecule binds by under 30 kT, partly at assumed temperatures, and Cl's and Br's were 56% and 31% too dense in rev-vdW-DF2, though slow sticking may limit the measured ones. Against 2 measured falls of binding with coverage on Ru, the mean absolute error was 0.18 eV (41% of the mean size) in rev-vdW-DF2, 0.15 (34%) in r²SCAN+rVV10, 0.18 (40%) in optB88-vdW and 0.07 (16%) in RPBE. So rev-vdW-DF2 met our pass mark (20% in the layers, and 0.2 eV and 50% in the falls). No measured case was of a large ligand, or on Mo or a compound.", "For 42 random fragments and faces, a search twice as long from another seed differed by 0.010 eV a copy on average over 216 counts (4% of their mean change with coverage), and 0.24 at worst, where no atom of the slab had moved by over 0.8 Å. Where one had, it was 0.037 eV a copy on average over 69 counts (11% of their mean change with coverage), and 0.23 at worst.", "In 54 random cases with no spin in the narrower cells, VASP's r²SCAN+rVV10 gave the changes in a copy's mean energy with coverage within 0.011 eV of this program's on average (2.4% of their mean size), and 0.05 eV at worst."], "search": "At each count the learned potential PET-MAD began 64 to 96 relaxations, of ordered and random arrangements and of changes to the lowest. Another learned potential also ranked the lowest, with short anneals. DFT relaxed up to 5 of each count, and a lower one may exist.", "reaction": "PhEt(g) → PhEt*", "how_to_read": "A further copy's energy is the mean for those added since the row before. Structures have z from the clean slab's highest atom, and leave out H. Distances between copies leave out H.", "clean_face_in_rev-vdW-DF2": {"sides_Å": [[13.36, 0.0], [-6.68, 11.57]], "repeats_of_its_smallest_cell": 9, "work_function_eV": 4.27, "highest_atoms_Å": "Mo 0.00 2.57 -1.44; Mo -2.23 6.43 -1.44; Mo -4.45 10.28 -1.44; Mo 4.45 2.57 -1.44; Mo 2.23 6.43 -1.44; Mo 0.00 10.28 -1.44; Mo 8.91 2.57 -1.44; Mo 6.68 6.43 -1.44; Mo 4.45 10.28 -1.44; Mo 2.23 1.29 -0.72; Mo 0.00 5.14 -0.72; Mo -2.23 9.00 -0.72; Mo 6.68 1.28 -0.72; Mo 4.45 5.14 -0.72; Mo 2.23 9.00 -0.72; Mo 11.13 1.28 -0.72; Mo 8.91 5.14 -0.72; Mo 6.68 9.00 -0.72; Mo 0.00 0.00 0.00; Mo -2.22 3.85 0.00; Mo -4.45 7.71 0.00; Mo 4.46 0.00 0.00; Mo 2.23 3.85 0.00; Mo 0.00 7.71 0.00; Mo 8.91 0.00 0.00; Mo 6.68 3.85 0.00; Mo 4.46 7.71 0.00"}, "layers": [{"copies": 1, "per_nm²": 0.6, "each_further_copy_eV": {"rev-vdW-DF2": -2.03, "r²SCAN+rVV10": -2.39, "optB88-vdW": -1.87, "RPBE": -0.07, "range": "2.32 eV, 146% of their mean size (0.52 eV without RPBE)", "signs": "agree"}, "in_rev-vdW-DF2": {"copies_by_their_bonds": {"C to 1 Mo (×7); H to 1 Mo": 1}, "bonds_to_the_slab_Å": {"C–Mo": "2.29 to 2.62", "H–Mo": "2.10"}, "mean_bader_charge_e": -1.11, "work_function_eV": 3.71, "largest_move_of_a_slab_atom_Å": 0.13, "structure_Å": "C 5.39 6.10 2.89; C 6.12 4.84 2.45; C 5.27 3.71 1.91; C 5.92 2.43 1.84; C 5.14 1.19 1.81; C 3.69 1.26 1.79; C 3.02 2.57 1.80; C 3.81 3.78 1.84"}}, {"copies": 2, "per_nm²": 1.3, "each_further_copy_eV": {"rev-vdW-DF2": -2.14, "r²SCAN+rVV10": -2.49, "optB88-vdW": -2.01, "RPBE": -0.24, "range": "2.25 eV, 131% of their mean size (0.48 eV without RPBE)", "signs": "agree"}, "mean_of_all_copies_eV": {"rev-vdW-DF2": -2.08, "r²SCAN+rVV10": -2.44, "optB88-vdW": -1.94, "RPBE": -0.16}, "in_rev-vdW-DF2": {"copies_by_their_bonds": {"C to 1 Mo (×6)": 1, "C to 1 Mo (×7); H to 1 Mo": 1}, "bonds_to_the_slab_Å": {"C–Mo": "2.28 to 2.60", "H–Mo": "2.08"}, "to_the_nearest_other_copy_Å": "3.92", "mean_bader_charge_e": -1.19, "work_function_eV": 3.43, "largest_move_of_a_slab_atom_Å": 0.15, "structure_Å": "C 9.90 0.18 4.10; C 10.20 0.15 2.59; C 9.57 1.31 1.83; C 10.32 2.57 1.81; C 9.62 3.84 1.78; C 8.15 3.87 1.76; C 7.40 2.63 1.77; C 8.12 1.34 1.78; C -3.50 13.79 2.92; C -2.77 12.54 2.45; C -3.63 11.41 1.92; C -2.97 10.13 1.84; C -3.75 8.90 1.82; C -5.20 8.96 1.80; C -5.87 10.27 1.82; C -5.09 11.49 1.86"}}, {"copies": 3, "per_nm²": 1.9, "each_further_copy_eV": {"rev-vdW-DF2": -2.27, "r²SCAN+rVV10": -2.63, "optB88-vdW": -2.18, "RPBE": -0.35, "range": "2.28 eV, 123% of their mean size (0.45 eV without RPBE)", "signs": "agree"}, "mean_of_all_copies_eV": {"rev-vdW-DF2": -2.15, "r²SCAN+rVV10": -2.5, "optB88-vdW": -2.02, "RPBE": -0.22}, "in_rev-vdW-DF2": {"copies_by_their_bonds": {"C to 1 Mo (×6)": 3}, "bonds_to_the_slab_Å": {"C–Mo": "2.28 to 2.35"}, "to_the_nearest_other_copy_Å": "4.06 to 4.07", "mean_bader_charge_e": -1.24, "work_function_eV": 3.27, "largest_move_of_a_slab_atom_Å": 0.15, "structure_Å": "C -7.16 10.80 4.02; C -7.21 10.43 2.53; C -5.86 10.36 1.84; C -5.10 11.59 1.80; C -3.63 11.56 1.79; C -2.94 10.28 1.77; C -3.71 9.03 1.79; C -5.16 9.07 1.82; C 7.26 4.69 4.06; C 7.49 4.94 2.56; C 8.16 3.79 1.83; C 9.63 3.78 1.81; C 10.37 2.53 1.78; C 9.64 1.25 1.77; C 8.18 1.25 1.78; C 7.45 2.53 1.79; C 3.15 3.89 4.05; C 3.47 3.97 2.55; C 2.86 5.17 1.84; C 3.63 6.42 1.81; C 2.93 7.70 1.78; C 1.46 7.74 1.77; C 0.71 6.50 1.79; C 1.42 5.21 1.79"}}, {"copies": 4, "per_nm²": 2.6, "each_further_copy_eV": {"rev-vdW-DF2": -0.07, "r²SCAN+rVV10": -0.13, "optB88-vdW": -0.2, "RPBE": 2.1, "range": "2.30 eV, 368% of their mean size (0.13 eV without RPBE)", "signs": "differ, but only by RPBE's"}, "mean_of_all_copies_eV": {"rev-vdW-DF2": -1.63, "r²SCAN+rVV10": -1.91, "optB88-vdW": -1.56, "RPBE": 0.36}, "in_rev-vdW-DF2": {"copies_by_their_bonds": {"C to 1 Mo (×6)": 1, "C to 1 Mo (×3); C to 2 Mo (×3)": 1, "C to 1 Mo (×4); C to 2 Mo": 1, "C to 1 Mo; C to 2 Mo (×3); H to 1 Mo": 1}, "bonds_to_the_slab_Å": {"C–Mo": "2.13 to 2.69", "H–Mo": "2.12"}, "to_the_nearest_other_copy_Å": "3.27 to 3.76", "mean_bader_charge_e": -1.0, "work_function_eV": 3.24, "largest_move_of_a_slab_atom_Å": 0.29, "structure_Å": "C 9.04 1.71 4.06; C 9.07 2.38 2.68; C 7.81 3.11 2.36; C 6.59 2.39 2.18; C 5.36 3.09 2.06; C 5.35 4.51 2.05; C 6.57 5.22 2.16; C 7.79 4.52 2.31; C 1.50 3.87 4.67; C 2.42 4.14 3.46; C 1.72 3.77 2.17; C 0.62 4.63 1.71; C -0.73 4.02 1.68; C -0.86 2.60 1.74; C 0.29 1.70 1.69; C 1.64 2.36 1.74; C 2.10 8.53 4.20; C 2.04 8.34 2.67; C 3.26 8.87 1.94; C 4.48 8.15 2.17; C 5.75 8.71 1.73; C 5.85 10.19 1.70; C 4.65 10.97 1.85; C 3.33 10.35 1.81; C -3.72 11.05 5.23; C -4.45 10.90 3.89; C -3.61 10.20 2.85; C -3.83 8.88 2.53; C -2.91 8.13 1.68; C -1.53 8.65 1.52; C -1.37 10.07 1.76; C -2.43 10.86 2.34"}}, {"copies": 6, "per_nm²": 3.9, "each_further_copy_eV": {"rev-vdW-DF2": 0.25, "r²SCAN+rVV10": 0.21, "optB88-vdW": -0.14, "RPBE": 1.39, "range": "1.53 eV, 308% of their mean size (0.39 eV without RPBE)", "signs": "differ"}, "mean_of_all_copies_eV": {"rev-vdW-DF2": -1.0, "r²SCAN+rVV10": -1.21, "optB88-vdW": -1.09, "RPBE": 0.7}, "in_rev-vdW-DF2": {"copies_by_their_bonds": {"C to 1 Mo (×2); C to 2 Mo (×2); H to 1 Mo": 3, "C to 1 Mo": 3}, "bonds_to_the_slab_Å": {"C–Mo": "2.26 to 2.58", "H–Mo": "2.08"}, "to_the_nearest_other_copy_Å": "3.01 to 3.38", "mean_bader_charge_e": -0.53, "work_function_eV": 3.07, "largest_move_of_a_slab_atom_Å": 0.2, "structure_Å": "C 2.91 13.28 5.42; C 2.59 12.30 4.30; C 1.65 12.80 3.22; C 1.18 11.82 2.26; C 0.02 12.15 1.43; C -0.49 13.54 1.43; C 0.24 14.56 2.21; C 1.22 14.11 3.15; C -1.55 13.29 5.42; C -1.86 12.31 4.30; C -2.80 12.80 3.22; C -3.27 11.82 2.27; C -4.44 12.15 1.43; C -4.94 13.54 1.43; C -4.22 14.56 2.21; C -3.23 14.11 3.15; C 7.36 13.28 5.42; C 7.04 12.31 4.29; C 6.10 12.80 3.22; C 5.63 11.82 2.26; C 4.47 12.15 1.43; C 3.96 13.54 1.43; C 4.69 14.56 2.21; C 5.67 14.11 3.15; C 9.96 5.29 6.33; C 10.64 5.78 5.05; C 9.78 6.76 4.28; C 9.67 8.09 4.74; C 8.82 9.00 4.12; C 8.06 8.61 3.01; C 8.19 7.30 2.52; C 9.04 6.39 3.16; C 5.51 5.30 6.34; C 6.18 5.78 5.05; C 5.33 6.76 4.29; C 5.22 8.08 4.75; C 4.37 8.99 4.13; C 3.61 8.61 3.01; C 3.75 7.30 2.52; C 4.59 6.38 3.16; C 1.04 5.29 6.33; C 1.73 5.79 5.05; C 0.88 6.77 4.29; C 0.76 8.09 4.74; C -0.09 9.00 4.12; C -0.85 8.61 3.01; C -0.71 7.30 2.52; C 0.14 6.39 3.16"}}], "denser_layers": "With 7 copies PET-MAD's relaxations left no such layer: two copies came within bonding distance (31 starts); a copy rose out of contact with the slab (1 start). DFT didn't try that count. So the last row is where the search ended, and a real layer may saturate before or after it.", "unevenness": "In rev-vdW-DF2 these counts lie above patches of a thinner and a denser layer: 2 (0.13 eV a cell). Either the copies gather into islands, or the cell or the search missed a lower arrangement.", "whether_the_methods_agree_on_further_copies": {"margin_eV": 0.05, "on_each_member's_sign": {"agree": 3, "disagree": 2}, "on_each_pair's_order": {"agree": 9, "disagree": 1}}, "notes_on_the_results": {"doubts": ["The layer of 5 has no energy. In DFT a copy rose out of contact with the slab."]}, "run_times": ["a search for a fragment's layers with the learned potential PET-MAD (270 atoms): 6,553 s on 16 vCPUs (AMD EPYC).", "anneals by molecular dynamics, and relaxations with a learned potential, and not DFT, 6 runs (126 to 216 atoms): 63 to 153 s each on one shared H100.", "relaxations with a learned potential, and not DFT, 6 runs (126 to 216 atoms): 2 to 5 s each on one shared H100.", "rev-vdW-DF2 relaxation of a slab in our DFT code, 30 runs (108 to 216 atoms): 110 to 5,082 s each on 16 vCPUs (AMD EPYC, Intel Xeon).", "rev-vdW-DF2 single point on a slab in our DFT code, with a search for lower electronic states, 7 runs (108 to 216 atoms): 114 to 1,762 s each on 16 vCPUs (AMD EPYC, Intel Xeon).", "r²SCAN+rVV10 single point on a slab in our DFT code, with a search for lower electronic states, 6 runs (108 to 216 atoms): 337 to 1,227 s each on 16 vCPUs (AMD EPYC, Intel Xeon).", "optB88-vdW single point on a slab in our DFT code, with a search for lower electronic states, 6 runs (108 to 216 atoms): 110 to 274 s each on 16 vCPUs (AMD EPYC, Intel Xeon).", "RPBE single point on a slab in our DFT code, with a search for lower electronic states, 6 runs (108 to 216 atoms): 66 to 540 s each on 16 vCPUs (AMD EPYC, Intel Xeon)."]}